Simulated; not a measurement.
{"formula": "C11H17NO5", "space_group": "P2_1", "property": "relaxed structure and formation energy", "method": {"name": "r²SCAN+rVV10", "program": "dft", "known_error": "On molecular and organic crystals with hydrogen in our tests, none with a Hubbard U, it put 14 formation energies 0.1 eV per atom below their measured enthalpies, and made volumes 5% too small, on average. Its competing phases and elements may have used any of our builds. Put on one zero, their energies agreed within 0.13 meV per atom in nine of ten, but about one magnetic run in fifty ended in another state."}, "notes": ["The hull is built from a list of measured and predicted phases of these elements, in the same method. Most of those were relaxed by a learned potential and then loosely by DFT, which in a few left the potential's cell as it was.", "The formation energy leaves out zero-point energy, which matters with so much hydrogen.", "The cohesive energy is relative to free atoms, and not to free molecules.", "An organic compound can lie far above the hull and still keep, since its bonds change only over high barriers.", "The groups are judged by their atoms' distances, and leave out bonds to metals.", "A label such as C1 counts that element's sites, in the structure's order.", "The formation energy is relative to graphite, H₂ molecules, O₂ molecules and N₂ molecules.", "Our list of phases has no other structure of this formula, so none was compared.", "In a crystal of molecules, the gap in r²SCAN+rVV10 was typically 35 to 45% narrower than by G₀W₀ in our tests."], "values": {"formation_energy_eV_per_atom": -0.298, "energy_above_hull_meV_per_atom": 255, "cohesive_energy_eV_per_atom": 4.52, "band_gap_eV": 3.71, "gap_is_direct": false, "least_direct_gap_eV": 3.73, "density_g_per_cm3": 1.37, "volume_Å3_per_atom": 8.68, "magnetic_order": "none", "covalent_groups_of_non_metals_per_formula_unit": {"C11H17NO5": 1}, "dimensions_of_bonding": 0, "is_polar": true, "nearest_neighbours_Å": {"C–H": 1.09, "C–N": 1.15, "C–O": 1.21}, "neighbours": {"C1": "2 H at 1.09 Å (109° apart) and 2 C at 1.44 and 1.54 Å (C–C–C 113°)", "C2 and C11": "3 H at 1.09 Å and 1 O at 1.43 Å", "C3": "1 N at 1.15 Å and 1 C at 1.44 Å (N–C–C 179°)", "C4 and C10": "3 H at 1.09 Å and 1 C at 1.51 Å", "C5": "1 O at 1.42 Å and 3 C (1 at 1.52, 1 at 1.53 and 1 at 1.54 Å)", "C6 and C7": "2 O at 1.40 to 1.44 Å and 2 C at 1.51 to 1.56 Å", "C8": "2 H at 1.09 Å (109° apart), 1 O at 1.42 Å and 1 C at 1.53 Å (O–C–C 108°)", "C9": "1 H at 1.11 Å, 1 O at 1.21 Å and 1 C at 1.52 Å (O–C–C 123°)", "H1, H2, H3, H4, H5, H6, H7, H8, H9, H10, H11, H12, H13, H14, H15, H16 and H17": "1 C at 1.09 to 1.11 Å", "O1, O2, O3 and O5": "2 C at 1.40 to 1.44 Å (112 to 118° apart)", "O4": "1 C at 1.21 Å", "N": "1 C at 1.15 Å"}, "lowest_mixture_of_other_formulas": [{"formula": "H2O", "space_group": "R-3", "share_of_atoms": 0.353, "formation_energy_eV_per_atom": -1.067, "structure_is_from": "the Materials Project"}, {"formula": "C", "share_of_atoms": 0.294}, {"formula": "NH3·H2O", "space_group": "Pbca", "share_of_atoms": 0.206, "formation_energy_eV_per_atom": -0.675}, {"formula": "CH4", "space_group": "I-43m", "share_of_atoms": 0.147, "formation_energy_eV_per_atom": -0.258, "structure_is_from": "the Materials Project"}], "energy_above_that_mixture_meV_per_atom": 255}, "structure": {"cell": {"a": 6.813, "b": 8.656, "c": 10.325, "beta": 104.17}, "sites": [["C", "2a", 0.0224, 0, 0.1087], ["C", "2a", 0.0395, 0.3609, 0.5762], ["C", "2a", 0.0655, 0.6128, 0.819], ["C", "2a", 0.2224, 0.5088, 0.2738], ["C", "2a", 0.2506, 0.9767, 0.1681], ["C", "2a", 0.2559, 0.7917, 0.3483], ["C", "2a", 0.3149, 0.6643, 0.2583], ["C", "2a", 0.3231, 0.8479, 0.0897], ["C", "2a", 0.3675, 0.1225, 0.1538], ["C", "2a", 0.372, 0.7775, 0.4928], ["C", "2a", 0.3851, 0.059, 0.7875], ["H", "2a", -0.0009, 0.5432, 0.9933], ["H", "2a", 0.0178, 0.9794, 0.4378], ["H", "2a", 0.0077, 0.3016, 0.4799], ["H", "2a", 0.0567, 0.3899, 0.8943], ["H", "2a", 0.0582, 0.515, 0.2468], ["H", "2a", 0.2023, 0.3629, 0.6193], ["H", "2a", 0.2361, 0.106, 0.7854], ["H", "2a", 0.2708, 0.4252, 0.2092], ["H", "2a", 0.272, 0.47, 0.3771], ["H", "2a", 0.2667, 0.8649, 0.9824], ["H", "2a", 0.319, 0.6772, 0.5384], ["H", "2a", 0.3474, 0.8809, 0.5469], ["H", "2a", 0.3694, 0.942, 0.7469], ["H", "2a", 0.4756, 0.0558, 0.8905], ["H", "2a", 0.4887, 0.8433, 0.1144], ["H", "2a", 0.5103, 0.1374, 0.2314], ["H", "2a", 0.4673, 0.2647, 0.5009], ["O", "2a", 0.0454, 0.7788, 0.3301], ["O", "2a", 0.2408, 0.7063, 0.121], ["O", "2a", 0.3062, 0.9424, 0.307], ["O", "2a", 0.3138, 0.2131, 0.0631], ["O", "2a", 0.4725, 0.1611, 0.7084], ["N", "2a", 0.134, 0.7048, 0.762]], "relaxed_in": "r²SCAN+rVV10", "before_relaxation": {"source": "a measured one from the Crystallography Open Database", "space_group": "P2_1", "cell": {"a": 6.922, "b": 8.742, "c": 10.595, "beta": 103.48}, "sites": [["C", "2a", 0.0183, 0, 0.1119], ["C", "2a", 0.0431, 0.3587, 0.5794], ["C", "2a", 0.067, 0.6144, 0.8159], ["C", "2a", 0.2216, 0.5131, 0.2752], ["C", "2a", 0.2419, 0.9756, 0.1671], ["C", "2a", 0.2514, 0.7936, 0.3452], ["C", "2a", 0.3099, 0.6672, 0.2584], ["C", "2a", 0.3147, 0.8484, 0.0919], ["C", "2a", 0.3578, 0.12, 0.1531], ["C", "2a", 0.3661, 0.7834, 0.485], ["C", "2a", 0.389, 0.0616, 0.7828], ["H", "2a", 0.0038, 0.5327, 0.9798], ["H", "2a", 0.0106, 0.9628, 0.4319], ["H", "2a", 0.0115, 0.3053, 0.4958], ["H", "2a", 0.0516, 0.4015, 0.8864], ["H", "2a", 0.0764, 0.5202, 0.2518], ["H", "2a", 0.1876, 0.3631, 0.6122], ["H", "2a", 0.2507, 0.092, 0.7761], ["H", "2a", 0.2654, 0.4382, 0.2189], ["H", "2a", 0.2657, 0.4805, 0.3659], ["H", "2a", 0.2688, 0.8672, 0.9975], ["H", "2a", 0.3253, 0.6914, 0.525], ["H", "2a", 0.3386, 0.874, 0.5324], ["H", "2a", 0.3926, 0.958, 0.748], ["H", "2a", 0.4613, 0.0633, 0.8741], ["H", "2a", 0.4617, 0.8458, 0.1141], ["H", "2a", 0.4757, 0.1403, 0.2174], ["H", "2a", 0.4914, 0.278, 0.5115], ["O", "2a", 0.044, 0.7776, 0.3291], ["O", "2a", 0.2382, 0.7056, 0.1246], ["O", "2a", 0.2954, 0.9435, 0.3029], ["O", "2a", 0.3097, 0.2095, 0.0661], ["O", "2a", 0.4808, 0.1666, 0.7097], ["N", "2a", 0.1351, 0.7051, 0.7621]]}}, "measured": ["Measured at 120 K: a = 6.922 Å, b = 8.742 Å, c = 10.595 Å and β = 103.48° (Bridgwood et al., Organic letters, 2008; COD 1504903). The relaxed volume is 5.3% smaller. In the measured cell, the relaxed fractional coordinates put every atom but H within 0.10 Å of its measured place, and every H within 0.26 Å. A measured place of H is often rough, above all where it was found with X-rays, which hardly see H and put it too near the atom that it is bonded to."], "notes_on_the_results": {"notes": ["DFT reaches this structure both by itself and after a learned potential has taken the relaxation's first steps. No distortion of lower symmetry was looked for, except any that an order of spins or orbitals brings, so the crystal may be unstable against one.", "Its volume ends 5% smaller than in the measured structure from which it began. The calculation leaves out thermal and zero-point expansion.", "The strongest bonds, judged by their lengths, form separate C₁₁H₁₇O₅N groups, and the shortest contact between those is H–H at 2.10 Å. Between atoms other than H it is C–O at 3.15 Å.", "No moments survive from a start with parallel spins.", "The band gap is indirect, from the zone-boundary point k = (0.5, 0, −0.5) to the zone-boundary point k = (0.5, 0, 0). The least direct gap lies at a point near k = (0.52, 0, −0.37). Here k is in the reciprocal axes of the conventional cell."]}, "run_times": {"relaxation_and_ground_state": ["The learned potential PET-MAD, first guess at the structure, which DFT may not use (68 atoms): 52 s on 4 vCPUs (AMD EPYC).", "r²SCAN+rVV10 single point, 2 runs (68 atoms, 16 k-points, spin-polarised): 26 to 27 s each on 16 vCPUs (Intel Xeon).", "r²SCAN+rVV10 relaxation, 4 runs (68 atoms): from 23 s (72 k-points, 2 steps) to 57 s (16 k-points, 15 steps) on 16 vCPUs (Intel Xeon), summing to 2.4 min.", "r²SCAN+rVV10 single point with band energies, 3 runs (68 atoms, 20 k-points): from 17 s (bands at 9 k-points) to 62 s (bands at 69 k-points) on 16 vCPUs (Intel Xeon), summing to 1.9 min.", "Together these used 87 vCPU-minutes."]}}